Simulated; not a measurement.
{"formula": "Zr5Fe4Ag", "space_group": "P4/mmm", "property": "optical response and colour of a metal", "method": {"name": "r²SCAN", "program": "dft", "known_error": "In our tests on 21 metals, its reflectance near 633 nm missed the measured one by 4 percentage points in the median, but by 19 to 28 in copper, TiN and AuAl₂, and in an earlier test by 38 in VN."}, "notes": ["The spectrum is that of independent particles, without local fields or spin–orbit coupling. The free electrons' damping isn't calculated, but taken as 0.1 eV. The transitions between bands are smeared by 0.1 eV, and their lifetimes, which would smooth peaks and dips, are left out.", "A reflectance is a flat surface's at normal incidence, and the colour is that of its mirror reflection in daylight. They and ε are means over polarisations. The film is free-standing and has that mean ε, and the sunlight is AM1.5G. The sphere is far smaller than the wavelength, and a value for a range is a mean over photon energy.", "These are the figures of the magnetic order that is given, and can change much with that order. The plasma energy and colour can be far off if the moments are false.", "The lowest plasmon is taken as the first energy at which ε₁ rises through zero with an ε₂ under 2, or under 5 if that zero is sharp. The strongest peak of energy loss can lie far higher. Over 8 eV ε₁ often grazes zero, so the plasmon can be many eV wide, and another zero could have counted. Its energy hasn't been tested against measurement.", "The remaining notes are on the crystal's structure and ground state.", "r²SCAN puts the magnetic metals Cr, Fe and Co too low in energy beside many of their compounds, so one that has been made can seem unstable, most of all where that element is among its competing phases.", "r²SCAN can give a metal moments that are too large, or that the real one lacks, and can choose the wrong order."], "caution": "The crystal's structure or ground state is in some doubt; see the notes after the results.", "values": {"unscreened_plasma_energy_of_free_electrons_eV": 3.28, "least_unscreened_plasma_energy_over_polarisations_eV": 1.96, "polarisation_of_plasmon_and_onset": "across c", "lowest_plasmon_eV": 14.39, "interband_onset_eV": null, "reflectance_percent": {"450 nm": 52, "550 nm": 52, "633 nm": 53, "650 nm": 53}, "permittivity_at_633_nm": {"ε1": 2.0, "ε2": 20}, "interband_ε2": {"0.5 eV": 74, "0.75 eV": 57, "1 eV": 40, "1.25 eV": 32, "1.5 eV": 25, "2 eV": 20, "3 eV": 17, "5 eV": 9.9}, "colour_CIELAB": {"L*": 78, "a*": 0, "b*": 1, "C*": 1}, "sunlight_absorbed_by_an_opaque_piece_percent": 42, "daylight_through_a_10_nm_film_percent": 22, "width_of_hyperbolic_range_eV": 0.0, "absorption_of_a_small_sphere_in_water_um2_per_um3": {"400 to 700 nm": 13, "700 to 1350 nm": 5.1}, "mean_interband_ε2_from_800_to_2500_nm": 44}, "structure": {"cell": {"a": 3.205, "c": 16.629}, "sites": [["Zr", "1a", 0, 0, 0], ["Zr", "2g", 0, 0, 0.189], ["Zr", "2g", 0, 0, 0.3785], ["Fe", "2h", 0.5, 0.5, 0.0949], ["Fe", "2h", 0.5, 0.5, 0.2873], ["Ag", "1d", 0.5, 0.5, 0.5]], "relaxed_in": "r²SCAN", "starting_structure": "a guess, made by putting other elements into a known structure and scaling its cell"}, "ground_state": {"method": "r²SCAN", "program": "dft", "energy_above_hull_meV_per_atom": 111, "magnetic_order": "antiferromagnetic", "kind_of_order_is_decided_in_this_method": false}, "notes_on_the_results": {"notes": ["The free electrons' plasma energy is 3.28 eV (3.8 across c and 2.0 along c). The plasmon is given for light polarised across c, where the crystal conducts best. That polarisation's ε₁ first rises through zero at 2.02 eV, but with an ε₂ of 20 that is too damped to count as a plasmon. The lowest zero that is sharp, or has little loss, is the plasmon at 14.39 eV.", "For light polarised across c, the ε₂ of the transitions between bands is already over 1 at 0.3 eV, the lowest energy that is looked at, so no onset is given. A clear window, in which it stays under 1 just above the plasmon, is looked for only where the plasmon lies under 5 eV.", "At 633 nm, by axis, ε is −0.53 + 21i across c and 7.1 + 20i along c. Depending on the polarisation, it reflects 55% across c and 49% along c, a contrast of 6 points.", "The absorption of a small sphere of it in water has no strong, clear peak between 0.5 and 5 eV, but rises to 54 μm² per μm³ by 5 eV. The sphere's plasmon needs ε₁ near −3.5 and a small ε₂.", "From 2.86 eV to 3.37 eV, ε₁ is negative for one polarisation and positive for another, and that is the widest of several such stretches. But to count as hyperbolic it has to be larger in size than ε₂ in both, and no such range is 0.05 eV wide. Within that stretch it comes nearest at 3.08 eV, where ε is 0.97 + 16i across c and −3.5 + 19i along c.", "The remaining notes are on the crystal's structure and ground state.", "The magnetic order is undecided, since the lowest states are too close to rank with confidence."]}, "run_times": {"this_property": ["r²SCAN single point with independent-particle optics (10 atoms, 484 k-points, 242-point k-mesh for the optics, 170 bands, k·p interpolation between the k-points, spin-polarised): 3.1 min on 4 vCPUs (AMD EPYC)."]}}